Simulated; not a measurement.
{"formula": "Ga2TiO5", "space_group": "Cmcm", "property": "Bader charges", "method": {"name": "r²SCAN, with Bader's analysis of the density", "program": "our DFT code", "known_error": "In our tests on over 100 crystals, our DFT code's and VASP's mean charges of an element differed by 0.01 e in the median, and by about 0.3 e at most, in perchlorates, where our DFT code's match a calculation with all the electrons."}, "notes": ["Sites are numbered by element in the order of the structure's list, and are given only where an element's atoms differ by 0.05 e or more.", "A Bader charge is not an oxidation state: in a salt it's usually smaller, and in an alloy it also counts how the atoms share the space.", "Our own script averages the atoms' charges, and gives any maximum of the density on a bond between two like atoms of a non-metal or metalloid to those atoms.", "The remaining notes are on the crystal's structure and ground state.", "In a wide-gap oxide of Ti, V, Nb, Ta, Mo or W, the gap in r²SCAN is typically 0 to 15% below the measured edge of absorption, by our tests."], "structure": {"cell": {"a": 3.618, "b": 9.808, "c": 9.999}, "sites": [["Ga", "8f", 0, 0.1375, 0.0577], ["Ti", "4c", 0, 0.8217, 0.25], ["O", "4c", 0, 0.2507, 0.25], ["O", "8f", 0, 0.0459, 0.6186], ["O", "8f", 0, 0.3076, 0.5751]], "relaxed_in": "r²SCAN", "starting_structure": "a calculated one from the Materials Project"}, "values": {"mean_charges_e": {"Ga": 2.03, "Ti": 2.35, "O": -1.28}, "charges_of_unlike_sites_e": {"O1": -1.26, "O2": -1.24, "O3": -1.33}, "mean_basin_volumes_Å3": {"Ga": 7.3, "Ti": 7.1, "O": 13.4}}, "ground_state": {"method": "r²SCAN", "program": "our DFT code", "energy_above_hull_meV_per_atom": 43, "magnetic_order": "none"}, "run_times": {"this_property": ["Our DFT code, r²SCAN single point with Bader charges (16 atoms, 240 k-points): 23 s on 4 vCPUs (AMD EPYC)."]}}